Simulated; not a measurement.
{"step": "Ir(MeCp)(cod)* + H* → Ir(cod)* + MeCpH*", "covered_by": "H*, 10 in the cell, or 5.5 a nm²", "abbreviations": {"MeCpH": "1-methylcyclopentadiene, C6H8", "MeCp": "methylcyclopentadienyl, C6H7", "cod": "1,5-cyclooctadiene, C8H12"}, "face": "Ir(211)", "about": "Part of a network of reactions for the thermal atomic layer deposition of Ir on itself. The slab was cut from the crystal at rev-vdW-DF2's lattice (a = 3.859 Å), and is 8.5 Å thick, with its lowest 50% of atoms held. It has (111) terraces three atoms wide, between (100) steps. In rev-vdW-DF2's tests of this slab with Cl, CO and an adatom, a finer k-mesh than the energies' moved an energy of adsorption by up to 0.008 eV (0.4%), a wider cell (where the site was the same) by 0.009 eV (0.5%), and more held layers by 0.02 eV (1.2%), where the percentages are of those energies' mean size.", "method": "Plane-wave PAW DFT in our DFT code. rev-vdW-DF2 made the structures and vibrations, from starts that learned potentials proposed, and r²SCAN+rVV10, optB88-vdW and RPBE are single points on those structures. optB88-vdW is close kin to rev-vdW-DF2, so their agreement shows little. RPBE has no dispersion, so it binds large fragments too weakly, to the slab and to each other. A star marks what is adsorbed. Energies are electronic, with no zero-point energy unless they say so. PET-MAD ran with D3 dispersion. The slab is Ir120, with its lowest 60 atoms held, in a cell of 1.82 nm² by 27.5 Å, with a dipole correction. Its k-mesh is 2×2 shifted for structures and 2×2 shifted for energies, which are extrapolated from a Gaussian smearing of 0.2 eV. Each energy had a search for lower electronic states. rev-vdW-DF2's also tested for a magnet, and the other methods have spin only where it found one. In a bond or a structure the slab's atoms are marked (s) and the layer's (l), and z is from the slab's highest atom under the layer alone. Atoms count as bonded within 1.22 times the sum of their covalent radii plus 0.1 Å, and hollows of different stacking aren't told apart. Wavenumbers are with the slab held still, so by the reduced mass the stretch of a bond to one of its atoms is too low, by up to about half where that atom is much the lighter. The layer is held still too, so the stretch of a heavy atom's bond to one of its light atoms can be several times too low. The layer's copies are spectators, and whatever the equation names is added to them. Every structure has that same count, which stay whole on the slab but are arranged anew, and its energy is taken against the layer alone, as its own search arranged it, which needn't be the lowest way. What is added can squeeze the spectators into the rest of a small cell, which can cost more than on a wide face at this coverage. Only a metal atom that is added, bare or in a complex, may bond to spectators, and not if one of its ligands is their like. Any other bond to one counts as another species, and so as another step. Whether such a layer would form, or last at a process's temperature, isn't tested here. Each reactant and product is at its lowest found, in a cell of its own with the whole layer. But Ir(MeCp)(cod)* was sought by landing the free molecule, so a lower form may lie behind a barrier. A path may pass through such a form, and the values still count from the given one.", "the_layer_alone_in_rev-vdW-DF2": {"copies_by_their_bonds": {"H to 2 Ir": 10}}, "search": "The learned potential PET-MAD began 64 scans, tried tops in 144 further arrangements of the spectators, and refined the lowest. A further search put DFT's top on the clean face among the spectators. Another search began from a low pose of Ir(MeCp)(cod)* that DFT had relaxed. DFT tried only the lowest few paths, and a lower one may exist. Moves between sites, of the spectators too, are taken to be faster than the step.", "known_errors": ["Against 15 barriers of small molecules on Ru, Rh, Ir and NiAl, derived from measurements (three are those of functionals that match molecular beams, one of them RPBE), the mean absolute error was 0.41 eV (46% of the mean size) in rev-vdW-DF2, 0.50 (55%) in r²SCAN+rVV10, 0.35 (39%) in optB88-vdW and 0.16 (18%) in RPBE. On average rev-vdW-DF2 put the 7 from the gas 0.56 eV (77%) too low, the 5 splittings on the surface 0.29 eV (31%) too low and the 3 recombinations 0.28 eV (22%) too high. In rev-vdW-DF2, 29 differences between them of over 0.2 eV (0.87 on average) were 58% off, and 86% had the right sign. So rev-vdW-DF2 missed our pass mark (0.2 eV and 25%, with differences under 50% off and 85% right in sign). RPBE met it. Trends between faces are barely tested. No measured case had a halogen, a precursor or a large ligand, or was on Mo or a silicide.", "In all 26 whole reactions that were checked against tabulated enthalpies (of metal halides, carbonyls and RuO₄), all four methods put the way from the gaseous precursor to the film too far uphill, by a mean 1.6 to 1.9 eV a molecule (47% to 57% of the mean size). Their spread doesn't show this error, and how it's shared among the steps is unknown.", "That check is of clean faces. Among spectators only two values were checked, water's binding among O on Ru and CO's barrier to burning among O on Rh (with 0.44 of a layer, against the measured 0.5), and the mean absolute error was 0.18 eV (20% of the mean size) in rev-vdW-DF2, 0.33 (37%) in r²SCAN+rVV10, 0.18 (21%) in optB88-vdW and 0.27 (30%) in RPBE. These are too few for a pass.", "A lower arrangement may exist. A fragment that is no step's reactant has seldom had such a start.", "Of 161 random states and tops on covered faces, a search twice as long from another seed found one lower by over 0.1 eV for 29 (18%), by 1.12 eV at most, and only a higher one for 25. It found one for 1 of the 2 that had none.", "In 14 random cases with no spin in the narrower cells, VASP's r²SCAN+rVV10 gave the saddles' heights over their two ends within 0.008 eV of this program's on average (1.0% of their mean size), and 0.04 eV at worst."], "outcome": "On the lowest proposed path DFT couldn't converge this step's saddle, so the barrier is only an estimate, which may be too high or too low. The top is no stationary point: DFT relaxed it with its reacting coordinates held where PET-MAD's path was highest, and with springs on any other bond within the adsorbate that was about to part. ", "top_above_the_reactants_eV": {"clean": {"rev-vdW-DF2": 1.48, "r²SCAN+rVV10": 1.59, "optB88-vdW": 1.42, "RPBE": 1.55}}, "in_rev-vdW-DF2": {"apart": {"Ir(MeCp)(cod)*": "Ir to 2 Ir; C to 1 Ir (×4)", "H*": "H to 2 Ir"}, "at_the_top": {"bonds_to_the_slab_Å": {"Ir1–Ir(s)": [2.7, 2.7, 2.73, 2.86, 2.87], "C6–Ir(s)": [2.33], "C7–Ir(s)": [2.09], "C9–Ir(s)": [2.23], "C11–Ir(s)": [2.23], "C13–Ir(s)": [2.22], "H35–Ir(s)": [1.62]}, "own_bonds_Å": {"C2–C6": 1.52, "C6–C7": 1.52, "C7–C9": 1.51, "C9–C11": 1.47, "C6–C13": 1.49, "C11–C13": 1.44, "Ir1–C15": 2.21, "Ir1–C17": 2.19, "C15–C17": 1.42, "C17–C19": 1.52, "C19–C22": 1.54, "Ir1–C25": 2.18, "C22–C25": 1.51, "Ir1–C27": 2.21, "C25–C27": 1.42, "C27–C29": 1.52, "C15–C32": 1.51, "C29–C32": 1.53}, "bader_charge_e": 0.18, "bader_charges_e": {"Ir1": 0.26, "C2": 0.03, "C6": -0.06, "C7": -0.1, "C9": -0.08, "C11": -0.08, "C13": -0.13, "C15": -0.08, "C17": -0.08, "C19": 0.04, "C22": 0.04, "C25": -0.08, "C27": -0.09, "C29": 0.05, "C32": 0.06}, "work_function_eV": {"the_layer_alone": 5.71, "with_it": 4.54}, "wavenumbers_cm-1": "467i 52 72 88 103 108 113 122 130 173 182 194 205 237 244 251 295 299 322 328 344 364 393 438 446 468 488 553 571 615 660 669 681 728 778 788 799 821 833 845 847 860 870 873 898 926 935 952 960 967 975 976 978 995 1012 1037 1046 1084 1092 1145 1157 1167 1168 1185 1210 1216 1226 1239 1268 1278 1299 1305 1314 1321 1336 1339 1348 1390 1418 1418 1426 1428 1432 1442 1456 1911 2800 2881 2891 2898 2902 2908 2920 2940 2950 2971 2981 2996 3006 3019 3022 3041 3063 3065 3072", "to_the_nearest_spectators_Å": ["H16–H(l) 1.91", "H28–H(l) 1.92", "H14–H(l) 2.23"]}}, "notes": ["Ir(MeCp)(cod)* is bound differently on the clean face (Ir to 4 Ir; C to 1 Ir (×6)), so the two faces' values are of unlike states.", "Some of the clean face's values are from a cell of another width."], "doubts": ["Some of these results are doubtful; see the notes after them."], "notes_on_the_results": {"doubts": ["Ir(MeCp)(cod)* has a ring that lies on the surface, and holds its Ir by only one carbon, so it's well on the way to splitting.", "Ir(MeCp)(cod)* on the clean face has a ring that lies on the slab, and holds its Ir by only one carbon, so it's well on the way to splitting.", "Another path has a saddle in rev-vdW-DF2, at +1.21 eV from this top."]}, "run_times": ["a search for a fragment's layers with the learned potential PET-MAD (163 atoms): 3,599 s on 16 vCPUs (AMD EPYC).", "anneals by molecular dynamics, and relaxations with a learned potential, and not DFT (130 atoms): 64 s on one shared H100.", "relaxations with a learned potential, and not DFT (130 atoms): 1 s on one shared H100.", "rev-vdW-DF2 relaxation of a slab in our DFT code, 4 runs (130 atoms): 131 to 173 s each on 16 vCPUs (AMD EPYC).", "rev-vdW-DF2 single point on a slab in our DFT code, with a search for lower electronic states, 4 runs (130 to 165 atoms): 123 to 1,084 s each on 16 vCPUs (AMD EPYC, Intel Xeon).", "a search for a fragment's poses with the learned potential PET-MAD (154 atoms): 2,899 s on 16 vCPUs (Intel Xeon).", "a search for a step's saddles with the learned potential PET-MAD, 4 runs (155 to 165 atoms): 1,081 to 8,566 s each on 16 vCPUs (AMD EPYC, Intel Xeon).", "a search for a fragment's poses among spectators with the learned potential PET-MAD (164 atoms): 1,885 s on 16 vCPUs (AMD EPYC).", "rev-vdW-DF2 search for a saddle and its ends in our DFT code, with the learned potential PET-MAD choosing the steps, 4 runs (165 atoms): 2,288 to 22,985 s each on 16 vCPUs (AMD EPYC, Intel Xeon).", "r²SCAN+rVV10 single point on a slab in our DFT code, with a search for lower electronic states, 2 runs (130 to 165 atoms): 235 to 360 s each on 16 vCPUs (AMD EPYC).", "optB88-vdW single point on a slab in our DFT code, with a search for lower electronic states, 2 runs (130 to 165 atoms): 80 to 360 s each on 16 vCPUs (AMD EPYC, Intel Xeon).", "RPBE single point on a slab in our DFT code, with a search for lower electronic states, 2 runs (130 to 165 atoms): 65 to 122 s each on 16 vCPUs (AMD EPYC, Intel Xeon).", "rev-vdW-DF2 force constants of an adsorbate by finite differences in our DFT code, 6 runs (165 atoms): 1,959 to 5,607 s each on 16 vCPUs (AMD EPYC, Intel Xeon)."]}